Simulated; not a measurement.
{"formula": "La2Ag3Ga", "space_group": "Pmm2", "property": "surface energy and work function", "of": {"face": "(1 1 1)", "terminations": ["2 Ag, with 2 La at 0.46 Å beneath it as cut", "AgGa, with 2 La at 0.46 Å beneath it as cut"]}, "method": {"name": "r²SCAN on a slab", "program": "dft", "known_error": "In our r²SCAN tests, work functions were 0.2 eV too low on average and up to 0.7 (37 faces of 16 crystals), and five elements' mean surface energies within 21% of measurement; compounds' are untested."}, "notes": ["The surface stress is rough: in our test on one face of a metal, it went from 0.8 to 1.9 N/m with the mesh and the thickness.", "The slab's two sides differ, so its energy and stress are their means, and any pair of numbers is in the order of the terminations.", "The slab is bare and stoichiometric. A learned potential (PET-OMat) chose its cut and starting positions, from which r²SCAN relaxed it, with its middle held. A reconstruction may have been missed, and no other thickness was tried."], "caution": "Some of these results are doubtful; see the notes after them.", "structure": {"cell": {"a": 3.733, "b": 4.691, "c": 8.334}, "sites": [["La", "1a", 0, 0, 0], ["La", "1b", 0, 0.5, 0.4938], ["Ag", "1c", 0.5, 0, 0.3229], ["Ag", "1c", 0.5, 0, 0.659], ["Ag", "1d", 0.5, 0.5, 0.8402], ["Ga", "1d", 0.5, 0.5, 0.1669]], "relaxed_in": "r²SCAN", "starting_structure": "a calculated one from the Alexandria database", "slab": {"atoms": 30, "thickness_A": 13.8, "surface_cell": {"a": 6.0, "b": 9.13, "gamma": 75.3}}}, "values": {"mean_surface_energy_J_per_m2": 0.82, "work_function_eV": [3.02, 3.01], "mean_tensile_surface_stress_averaged_over_directions_N_per_m": 0.8, "outer_atoms_move_out_from_slab_middle_A": [{"Ag": -0.29}, {"Ag": -0.36, "Ga": -0.38}]}, "ground_state": {"method": "r²SCAN", "program": "dft", "energy_above_hull_meV_per_atom": 23, "magnetic_order": "none"}, "notes_on_the_results": {"notes": ["Relaxing forms new Ga–Ga bonds of 2.86 Å.", "Relaxed in a learned potential, the crystal itself gains a little by distorting, which may have lowered this surface energy by up to 0.04 J/m².", "The cut breaks 17.0 La–Ag (3.27 to 3.44 Å), 5.7 La–Ga (3.30 Å), 3.8 La–La (3.73 Å), 1.9 Ag–Ag (2.79 Å) and 1.9 Ag–Ga (2.68 Å) bonds per nm², for the two new faces together."]}, "run_times": {"this_property": ["The learned potential PET-OMat, first guess at the structure, which DFT may not use (6 atoms): 8 s on 4 vCPUs (Intel Xeon).", "The learned potential PET-OMat, screening and relaxations of candidate slabs, 3 runs (at most 112 atoms): from 40 s (1 face) to 2.7 min (12 faces) on 16 vCPUs, summing to 4.0 min.", "r²SCAN relaxation in a fixed cell, 5 runs (cell with vacuum): from 26 s (18 atoms, 50 k-points, 4 steps) to 2.2 min (30 atoms, 28 k-points, 6 steps) on 16 vCPUs, summing to 6.1 min.", "r²SCAN single point, 9 runs: from 15 s (6 atoms, 1,440 k-points) to 1.9 min (36 atoms, 60 k-points, cell with vacuum) on 16 vCPUs, summing to 6.4 min.", "Together these used 4.4 vCPU-hours.", "These runs were for 5 cuts of its faces together."]}}